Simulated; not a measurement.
{"formula": "Ti3Pt4In", "space_group": "Pmma", "property": "orbital make-up of the electronic states", "method": {"name": "r²SCAN, with Löwdin's projections of the states", "program": "our DFT code", "known_error": "In our tests on 61 crystals, our DFT code and VASP agreed within 0.05 eV on a centre and 1 point on a share nine times in ten, but another choice of orbitals often changes a share by 10 to 60% of itself, and typically moves a centre by 0.1 eV, or by 0.3 for an early metal's d and 0.7 for a metal's p."}, "notes": ["Our DFT code projects the states on free atoms' orbitals, made orthogonal by Löwdin's method, and our own script averages over energy, so counts and shares are approximate.", "A shell's centre is the mean energy of the middle 80% of its filled states, over all its element's atoms, and its marks are the means around their 10% and 90% points. Its count includes its share of the bonds, so a formally empty shell has one too.", "Energies are from the Fermi level, and states are counted down to −12 eV, or −17 for Ti 3d, In 5s and In 5p. A shell may have gaps between its marks, so its centre is a mean and needn't be a level. Weight in a distant band can pull a mark far out, and the centre too.", "Densities of states are of both spins, and are converged to about 5%, except beside narrow peaks and in dips. Those at the Fermi level are averaged over about 0.1 eV, so beside a steep edge they take in its tail.", "The rest of the states lies in shells that aren't named, such as most elements' outer s, or in no orbital, as between the atoms. Most metals' empty p shells aren't projected on, so their neighbours' counts and shares take in part of that weight.", "These states are calculated without spin–orbit coupling, which would split In 5p and Pt 5d.", "The remaining notes are on the crystal's structure and ground state.", "r²SCAN can give a metal moments that are too large, or that the real one lacks, and can choose the wrong order."], "values": {"filled_shells": {"Ti 3d": {"electrons_per_atom": 2.8, "centre_eV": -2.29, "lower_mark_eV": -5.5, "upper_mark_eV": -0.3}, "Pt 5d": {"electrons_per_atom": 8.9, "centre_eV": -4.12, "lower_mark_eV": -5.8, "upper_mark_eV": -2.2}, "In 5s": {"electrons_per_atom": 1.2, "centre_eV": -7.21, "lower_mark_eV": -9.3, "upper_mark_eV": -2.1}, "In 5p": {"electrons_per_atom": 2.5, "centre_eV": -4.19, "lower_mark_eV": -7.1, "upper_mark_eV": -0.9}}, "states_at_the_fermi_level_per_eV_per_atom": 0.63, "mean_states_per_eV_per_atom_in_ranges_from_the_fermi_level": {"−1.5 to 0 eV": 0.56, "−0.3 to 0 eV": 0.6, "0 to 0.3 eV": 0.7, "0 to 1.5 eV": 1.02}, "shares_at_the_fermi_level_percent": {"Ti 3d": 62, "Pt 5d": 21, "In 5p": 4, "the rest": 13}, "states_at_the_fermi_level_per_eV_per_atom_of_its_element": {"Ti 3d": 1.03, "Pt 5d": 0.26, "In 5s": 0.022, "In 5p": 0.21}}, "structure": {"cell": {"a": 9.267, "b": 5.68, "c": 4.851}, "sites": [["Ti", "2a", 0, 0, 0], ["Ti", "2e", 0.25, 0, 0.3831], ["Ti", "2f", 0.25, 0.5, 0.3964], ["Pt", "4h", 0, 0.2446, 0.5], ["Pt", "4k", 0.25, 0.2432, 0.8737], ["In", "2b", 0, 0.5, 0]], "relaxed_in": "r²SCAN", "starting_structure": "a calculated one from the Alexandria database"}, "ground_state": {"method": "r²SCAN", "program": "our DFT code", "energy_above_hull_meV_per_atom": 80, "magnetic_order": "antiferromagnetic"}, "notes_on_the_results": {"notes": ["Within 1.5 eV of the Fermi level the density of states, per eV and atom and averaged over about 0.1 eV, is highest (1.36) at +0.85 eV. Within 1.5 eV of the Fermi level it is lowest (0.34) at −1.30 eV."]}, "run_times": {"this_property": ["Our DFT code, r²SCAN single point with density of states (32 atoms, 100 k-points, 567-point k-mesh for the density of states, spin-polarised): 2.1 min on 16 vCPUs (AMD EPYC)."]}}